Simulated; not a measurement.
{"formula": "La2CoInGa", "space_group": "P4/mmm", "property": "relaxed structure and formation energy", "method": {"name": "r²SCAN", "program": "dft", "known_error": "On alloys and other crystals with few anions or none in our tests, it missed measured formation enthalpies by 0.05 eV per atom and volumes by 1.5% on average. Its competing phases and elements may have used any of our builds. Put on one zero, their energies agreed within 0.13 meV per atom in nine of ten, but about one magnetic run in fifty ended in another state."}, "notes": ["A learned potential took the relaxation's first steps, and DFT finished it. No distortion of lower symmetry was looked for, except any that an order of spins or orbitals brings, so the crystal may be unstable against one.", "The hull is built from a list of measured and predicted phases of these elements, in the same method. Most of those were relaxed by a learned potential and then loosely by DFT, which in a few left the potential's cell as it was.", "In our tests the cohesive energies of 22 transition metals missed by 0.4 eV per atom on average, and a compound carries its elements' errors in proportion.", "The states at the Fermi level are averaged over about 0.1 eV.", "Our list of phases has no other structure of this formula, so none was compared.", "r²SCAN puts the magnetic metals Cr, Fe and Co too low in energy beside many of their compounds, so one that has been made can seem unstable, most of all where that element is among its competing phases. In our tests, the formation energies of CoSb, Co₂P, Zr₂Co, HfCo₂, FeGe, FeSi and Cr₃Si lay about 0.1 to 0.2 eV per atom above measured ones, but those of Pt's alloys with Cr or Fe (CrPt₃, FePt, FePt₃ and Fe₃Pt) lay about as far below."], "values": {"formation_energy_eV_per_atom": -0.406, "energy_above_hull_meV_per_atom": 134, "cohesive_energy_eV_per_atom": 3.97, "band_gap_eV": 0.0, "states_at_fermi_level_per_eV_per_atom": 0.54, "unenhanced_sommerfeld_coefficient_mJ_per_K2_per_mol_of_atoms": 1.27, "density_g_per_cm3": 6.73, "volume_Å3_per_atom": 25.71, "magnetic_order": "none", "dimensions_of_bonding": 3, "is_polar": false, "nearest_neighbours_Å": {"Co–Ga": 2.34, "La–Co": 2.62, "La–In": 3.51}, "neighbours": {"La": "2 Co at 2.62 Å (180° apart), 4 In at 3.51 Å, 4 Ga at 3.51 Å and 4 La at 3.71 Å", "Co": "2 Ga at 2.34 Å (180° apart) and 4 La at 2.62 Å", "In": "8 La at 3.51 Å", "Ga": "2 Co at 2.34 Å (180° apart)"}, "shortest_distances_of_other_pairs_Å": {"In–Ga": 3.71}, "lowest_mixture_of_other_formulas": [{"formula": "LaGa", "space_group": "Cmcm", "share_of_atoms": 0.4, "formation_energy_eV_per_atom": -0.69, "structure_is_from": "the Materials Project"}, {"formula": "LaIn", "space_group": "I4/mmm", "share_of_atoms": 0.4, "formation_energy_eV_per_atom": -0.66, "structure_is_from": "our own calculations"}, {"formula": "Co", "share_of_atoms": 0.2}], "energy_above_that_mixture_meV_per_atom": 134}, "structure": {"cell": {"a": 5.246, "c": 4.67}, "sites": [["La", "2e", 0, 0.5, 0.5], ["Co", "1b", 0, 0, 0.5], ["In", "1c", 0.5, 0.5, 0], ["Ga", "1a", 0, 0, 0]], "relaxed_in": "r²SCAN", "before_relaxation": {"source": "a calculated one from the Alexandria database", "space_group": "P4/mmm", "cell": {"a": 5.281, "c": 4.692}, "sites": [["La", "2e", 0, 0.5, 0.5], ["Co", "1b", 0, 0, 0.5], ["In", "1c", 0.5, 0.5, 0], ["Ga", "1a", 0, 0, 0]]}}, "notes_on_the_results": {"notes": ["The formation energy is relative to double hcp La, ferromagnetic fcc Co (lower in r²SCAN than its usual form), tetragonal In and α-Ga.", "No lower state came from starting with parallel or opposed spins."]}, "run_times": {"relaxation_and_ground_state": ["The learned potential PET-OMat, first guess at the structure, which DFT may not use (5 atoms): 10 s on 4 vCPUs (AMD EPYC).", "r²SCAN single point, 11 runs: from 6 s (5 atoms, 250 k-points, light settings) to 39 s (10 atoms, 128 k-points, spin-polarised, light settings) on 4 vCPUs (Intel Xeon), summing to 3.4 min.", "r²SCAN relaxation, 2 runs (5 atoms): 23 s (686 k-points, 4 steps) and 41 s (288 k-points, 5 steps) on 4 vCPUs (Intel Xeon).", "r²SCAN single point with band energies (5 atoms, 360 k-points, bands at 165 k-points): 16 s on 4 vCPUs (Intel Xeon).", "Together these used 20 vCPU-minutes."]}}